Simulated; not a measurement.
{"formula": "ScMnRhSi2", "space_group": "I-4m2", "property": "magnetic ground state among collinear orders", "method": {"name": "r²SCAN", "program": "dft", "known_error": "On metals of V to Ni other than oxides and halides in our tests, it told rightly whether a magnet has a net moment or is an antiferromagnet in 82 of 96, made strong magnets' net moments 14% too large on average, and gave moments to 13 of 22 that have no magnetic order. Its competing phases and elements may have used any of our builds. Put on one zero, their energies agreed within 0.13 meV per atom in nine of ten, but about one magnetic run in fifty ended in another state."}, "notes": ["The moments are spins alone, and a site's is that within a sphere whose radius is about 0.4 of its atom's shortest bond.", "Plain r²SCAN's moments in the antiferromagnetic metals that we tested were about right where the measured ones are large, but 1 to 2 μB too high where those are about 2 μB or less. Plain r²SCAN also gives moments, small or large, to many metals that have no magnetic order."], "caution": "Some of these results are doubtful; see the notes after them.", "structure": {"cell": {"a": 3.862, "c": 10.32}, "sites": [["Sc", "2a", 0, 0, 0], ["Mn", "2c", 0, 0.5, 0.25], ["Rh", "2d", 0, 0.5, 0.75], ["Si", "4e", 0, 0, 0.3883]], "relaxed_in": "r²SCAN", "starting_structure": "a calculated one from the Open Quantum Materials Database"}, "values": {"magnetic_order": "antiferromagnetic", "kind_of_order_is_decided_in_this_method": true, "net_moment_μB_per_formula_unit": 0.0, "site_moments_μB": {"Mn": [3.24, -3.24], "Si": [0.04, -0.04, 0.0]}, "list_of_orders": [{"order": "the ground state's order (spins opposed in half of the Mn–Mn pairs at 3.87 Å and half at 5.82 Å)", "energy_meV_per_magnetic_atom": -65}, {"order": "parallel spins", "energy_meV_per_magnetic_atom": 0}, {"order": "spins opposed in all of the Mn–Mn pairs at 3.87 Å and half at 5.82 Å", "energy_meV_per_magnetic_atom": 71}, {"order": "spins opposed in none of the Mn–Mn pairs at 3.87 Å and all at 5.82 Å", "energy_meV_per_magnetic_atom": 87}]}, "ground_state": {"method": "r²SCAN", "program": "dft", "energy_above_hull_meV_per_atom": 5}, "notes_on_the_results": {"notes": ["By their coarse meshes of k-points, the list's energies can be several meV off.", "Spins are opposed in half of the Mn–Mn pairs at 3.86 Å and in all at 5.46 Å. The spins form alternating (101) layers, 3.6 Å apart.", "This is the lowest state found from four collinear starts. The list's distances and energies, per Mn, are from rougher runs with fewer k-points, on the structure relaxed from parallel spins. With the two compared states relaxed and with the full k-points, this state lies 66 meV per Mn below parallel spins.", "In its magnetic order, a distortion strains the crystal by up to 0.2% and shifts atoms by up to 0.01 Å, which is averaged out in the structure that is given."]}}